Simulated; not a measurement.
{"formula": "Mg4B6O12Se", "space_group": "I-43m", "property": "band gap", "method": {"name": "HSE06, without phonons or spin–orbit coupling, but for the values that name the coupling", "program": "dft"}, "values": {"band_gap_eV": 6.82, "gap_type": "direct", "valence_top_at": "Γ", "conduction_bottom_at": "Γ", "least_direct_gap_eV": 6.82, "band_gap_with_spin_orbit_eV": 6.75}, "structure": {"cell": {"a": 7.729}, "sites": [["Mg", "8c", 0.1868, 0.1868, 0.1868], ["B", "12d", 0.25, 0.5, 0], ["O", "24g", 0.1461, 0.1461, 0.4339], ["Se", "2a", 0, 0, 0]], "relaxed_in": "r²SCAN", "starting_structure": "a guess, made by putting other elements into another crystal's structure, and relaxing or resizing it with learned potentials"}, "ground_state": {"method": "r²SCAN", "program": "dft", "energy_above_hull_meV_per_atom": 0, "band_gap_eV": 6.08, "magnetic_order": "none"}, "notes_on_the_results": {"notes": ["The gap with spin–orbit coupling is HSE06's, less the 0.07 eV that the coupling takes from the gap in r²SCAN on this structure."], "on_the_method": {"known_error": "In our tests on 19 crystals other than halides to which it gave over 6 eV, HSE06 missed the measured gap, mostly an edge of absorption, by 0.65 eV on average, and was usually too narrow."}}, "run_times": {"this_property": ["HSE06 single point with band energies (23 atoms, 3×3×3 k-mesh, bands at 3 k-points): 31 s on 16 vCPUs (AMD EPYC).", "r²SCAN+SOC single point with band energies (23 atoms, 4×4×4 k-mesh, with a search for the band edges over many further k-points): 35 s on 16 vCPUs (AMD EPYC).", "Together these used 18 vCPU-minutes.", "Of these, the runs added for a study of the band edges with spin–orbit coupling (methods run: r²SCAN+SOC) used 9.3 vCPU-minutes.", "A calculation may also rest on runs that weren't added for it."]}}